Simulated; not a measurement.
{"formula": "HoCrO3", "space_group": "Pnma", "property": "altermagnetism and spin splitting", "method": {"name": "r²SCAN+U (U = 1 eV on Cr)", "program": "our DFT code", "known_error": "Its classing of a given order agreed with a second analysis for all 137 antiferromagnets in our tests, and r²SCAN overstated the largest splitting by 40% in the one metal that we set against photoemission (Yang et al., arXiv:2405.12575)."}, "notes": ["A mean splitting is over a k-mesh with points where symmetry allows no splitting, which in our tests made it typically 5% too low, and can hide most of a small one.", "The class leaves out the moments of the 4f electrons that are held in the core, and so holds only while those have no order of their own.", "The remaining notes are on the crystal's structure and ground state.", "Ho is calculated as trivalent, with its 4f electrons held in the core, so their moment and levels are left out. Its PAW file is pslibrary's, regenerated with an added f projector that was set by agreement with VASP.", "In our tests on oxides, the gap in r²SCAN with a U missed measured ones by 0.5 eV on average, and was about as often too wide as too narrow.", "r²SCAN+U can choose the wrong magnetic order, or give one to a crystal that really has none."], "caution": "The crystal's structure or ground state is in some doubt; see the notes after the results.", "structure": {"cell": {"a": 5.524, "b": 7.515, "c": 5.211}, "sites": [["Ho", "4c", 0.0696, 0.25, 0.4807], ["Cr", "4a", 0, 0, 0], ["O", "4c", 0.462, 0.25, 0.6103], ["O", "8d", 0.1972, 0.556, 0.692]], "relaxed_in": "r²SCAN+U (U = 1 eV on Cr)", "starting_structure": "a calculated one from the Materials Project"}, "values": {"is_altermagnet_without_4f_moments": true, "largest_spin_moment_within_a_sphere_without_4f_moments_μB": 2.37, "wave_type": "d", "mean_splitting_in_the_top_1_eV_of_filled_states_eV": 0.021, "mean_splitting_in_the_bottom_1_eV_of_empty_states_eV": 0.014, "largest_splitting_in_those_filled_states_eV": 0.118, "is_clearly_below_other_sorts_of_order": true, "best_other_order_less_best_altermagnet_meV_per_magnetic_atom": 2.7}, "ground_state": {"method": "r²SCAN+U", "program": "our DFT code", "energy_above_hull_meV_per_atom": 0, "magnetic_order_without_4f_moments": "antiferromagnetic"}, "notes_on_the_results": {"notes": ["In the calculated order, spins are opposed in all of the Cr–Cr pairs at 3.76 Å and in all at 3.80 Å. The real crystal's pattern can be another.", "It is an altermagnet, of d-wave type. No translation or inversion takes one spin's atoms to the other's, but a twofold screw rotation does. So the two spins' bands are split, with a sign that changes across two surfaces through Γ. Of the orders that were searched, the best that isn't an altermagnet lies 2.7 meV per Cr higher. That compares the best order of each sort on the structure and k-points of the search's rougher runs, and so leaves out what each gains by relaxing. An order that alternates from cell to cell is no altermagnet. For each of the 7 distinct ways to double the cell, the one that is most like this order was also run, with no atom moved from this order's own relaxed structure. The lowest of those, which alternates across the (010) planes, lies 3.1 meV per Cr higher. The energy that is given for the best other order counts the lowest of the doubled cells too.", "The splittings leave out spin–orbit coupling, and are between each band and the same band of the other spin at its k-point. The largest splitting found in the top 1 eV of the filled states is 0.12 eV, between −0.53 and −0.41 eV from the valence top, at a point near k = (0.2, 0.25, 0.33). Bands are paired in order of energy, which understates a splitting where they cross. Here k is in the reciprocal axes of the conventional cell.", "The remaining notes are on the crystal's structure and ground state.", "Learned potentials relaxed some other structures of this formula and put them higher, and DFT didn't calculate them, so one may still be lower."]}, "run_times": {"this_property": ["Our DFT code, r²SCAN+U single point, 8 runs (spin-polarised): from 15 s (20 atoms, 128 k-points) to 65 s (40 atoms, 64 k-points) on 16 vCPUs (AMD EPYC), summing to 6.2 min."]}}